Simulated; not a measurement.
{"material": "amorphous SiO₂/largely crystalline HfO₂ with an oxide layer of 50% Ca and 50% Ga", "family": "dipole layers between amorphous silica and largely crystalline hafnia", "design": {"dopant": "Ca", "codopant": "Ga", "share": 50}, "added_cations_1e14_per_cm2": {"Ca": 3.63, "Ga": 3.63}, "method": "Learned potentials made this structure. NEP89 quenched the two films, and PET-MAD relaxed them, and then, with every mass set to 25 u, melted the middle of the stack at 5000 K, held it at 3200 K for 4.5 ps, cooled it to 1400 K in 9 ps and then to 100 K, and relaxed it. r²SCAN at 500 eV (PAW, Γ point, dipole correction) then relaxed it for up to 12 steps, towards 0.12 eV/Å. Atoms tagged 0 stayed where the potentials put them, and those tagged 2 moved as one body. The undoped stacks' and crystalline oxides' values were calculated beforehand in the DFT code, with the same PAW files. A threshold shift is the vacuum step of a blank, which is the same stack with a layer of HfO₂, less this stack's.", "check_against_measurements": "This method missed its check: for six elements, differences between mean shifts were 0.32 V off, where 0.25 was allowed and predicting no change gives 0.44. That supports a large change's direction, and not its size. The other quantities are unchecked. No measured shift was compared for Ca. No measured shift was compared for Ga.", "limits": "There is no silicon channel, gate metal or fixed charge, and the layer was put at the interface by hand. The potentials have no explicit long-range electrostatics. PET-MAD's energies favour large dipoles more than r²SCAN's do, so it probably exaggerates differences between layers. The slab's free faces can set its gap. The melt's height is fixed by an assumed volume for each oxide, which the added thickness mostly repeats.", "note": "This is one small glass. Its step scatters from glass to glass by 0.6 to 1.2 V, depending on the layer, so only the mean of many is a prediction. A state's shares are as the DFT code divides it among the atoms, and another division would give other shares.", "zero_of_the_shifts": "The blank only adds HfO₂ to HfO₂, which should shift nothing, yet its vacuum step lies 0.26 ± 0.05 V from that of the stack with no layer, for an unknown cause. So the zero of these shifts is unsure by about that much, and those from the blank were mostly more negative than the measured ones.", "threshold_shift_of_all_cells_V": {"mean": -0.454, "standard_error": 0.081, "cells": 127, "mean_from_the_stack_with_no_layer": -0.193}, "r2SCAN": {"vacuum_step_hafnia_less_silica_eV": -1.375, "slab_gap_eV": 4.07, "highest_filled_state_shares": {"O": 0.93, "Si": 0.05, "Hf": 0.0, "Ga": 0.0, "Ca": 0.01}, "lowest_empty_state_shares": {"O": 0.43, "Si": 0.01, "Hf": 0.52, "Ga": 0.02, "Ca": 0.01}, "threshold_shift_V": 0.08, "largest_force_left_eV_per_angstrom": 0.08, "dopants": {"Ca": {"effective_coordination_number": 4.59, "oxygen_bond_angstrom": 2.391, "share_of_its_oxygens_on_Si": 0.59, "share_of_its_oxygens_on_Hf": 0.47}, "Ga": {"effective_coordination_number": 3.94, "oxygen_bond_angstrom": 1.876, "share_of_its_oxygens_on_Si": 0.46, "share_of_its_oxygens_on_Hf": 0.38}}, "Si_O_Si_bridges": 40, "oxygens_on_one_Si": 16, "O_O_bonds": 0}, "structure_from_the_learned_potentials": {"cell_angstrom": [10.5, 10.5, 29.0], "elements": "O O Si O O O O Si O O O Si O O O Si O Si Si O O O O O O O Si O Si Si O O O Si O O Si O Si O Si O O O O Si O O Si O Si O O O O Si O O Si O O Si Si O O Si Si O Si Si O O O O Hf O O O O O O O O O Hf Hf O Hf Hf O O Hf O Hf O O O Hf O Hf Hf O O O O O O Hf Hf O O O Hf Hf O O Hf O Hf O O Hf O O O Hf O O O O Hf Hf O Hf O O O Hf O O O O Hf Hf O Ga Ga Ca O O O Ca O O Ga Ga Ca O O O O Ca", "tags": "100010011000011001001011001001101010111110011001111100111000010011110011221211122212221211122112112121212221221112121211222212211112221121112121111111111111111111", "positions_angstrom": [[6.498, 9.148, 10.129], [10.329, 9.98, 5.645], [3.38, 1.358, 6.348], [6.757, 5.049, 8.542], [0.891, 9.239, 9.99], [6.169, 8.656, 5.845], [4.841, 9.188, 8.027], [6.247, 8.674, 18.809], [10.386, 5.644, 12.418], [3.032, 5.545, 5.42], [8.821, 7.913, 5.721], [7.364, 7.682, 6.388], [7.902, 3.769, 6.573], [8.015, 6.928, 10.196], [7.982, 8.086, 16.078], [0.332, 0.782, 6.463], [10.494, 8.426, 7.753], [4.02, 2.083, 9.406], [10.331, 9.633, 8.842], [9.469, 2.91, 8.569], [8.782, 4.48, 10.384], [4.723, 3.605, 9.169], [4.062, 3.976, 11.772], [5.055, 0.826, 9.798], [10.488, 4.592, 6.865], [1.016, 7.548, 5.454], [10.072, 3.642, 9.866], [3.54, 8.05, 6.082], [9.413, 3.357, 7.008], [6.367, 7.991, 16.168], [7.886, 2.705, 13.348], [0.295, 0.471, 8.067], [1.324, 0.206, 12.0], [10.304, 8.426, 6.123], [5.53, 5.049, 14.486], [1.853, 0.997, 6.028], [3.789, 7.506, 11.269], [8.005, 7.014, 13.003], [7.213, 1.268, 13.702], [6.238, 5.111, 10.954], [1.525, 1.803, 11.5], [9.912, 2.078, 6.141], [6.963, 6.157, 6.085], [3.879, 6.174, 10.302], [0.795, 4.62, 9.346], [3.625, 4.202, 6.186], [1.872, 6.428, 7.585], [4.969, 7.351, 12.38], [7.752, 8.342, 9.468], [4.052, 8.942, 10.498], [7.497, 5.38, 9.98], [0.16, 2.495, 10.854], [3.558, 1.579, 7.955], [3.666, 2.724, 5.496], [1.335, 3.227, 18.633], [5.073, 9.721, 9.53], [2.733, 1.903, 10.399], [4.324, 0.111, 5.881], [2.386, 6.914, 6.102], [5.187, 4.408, 6.553], [7.48, 7.823, 7.988], [9.667, 6.984, 13.028], [4.714, 9.126, 6.426], [2.556, 3.998, 7.409], [1.399, 0.158, 17.976], [1.092, 9.084, 11.587], [4.684, 4.696, 10.534], [1.82, 2.781, 12.766], [6.7, 4.818, 6.93], [1.29, 4.928, 7.821], [2.322, 7.992, 11.912], [8.864, 9.517, 9.49], [6.438, 5.723, 23.516], [1.188, 8.477, 21.755], [8.543, 3.398, 15.124], [1.18, 5.75, 21.564], [8.495, 5.428, 17.872], [10.137, 9.796, 19.846], [5.934, 6.65, 16.955], [4.692, 8.479, 21.744], [4.69, 0.504, 21.558], [6.438, 0.473, 23.511], [8.248, 5.321, 15.261], [2.936, 5.725, 23.51], [9.941, 9.597, 22.053], [8.186, 1.76, 23.148], [2.15, 5.096, 14.496], [8.187, 7.009, 23.146], [1.122, 8.474, 18.665], [7.185, 2.047, 18.929], [0.696, 5.436, 17.02], [4.688, 1.762, 23.142], [4.687, 3.228, 21.753], [1.093, 1.28, 19.569], [6.516, 5.121, 19.812], [9.938, 8.162, 23.58], [6.875, 3.421, 16.693], [6.595, 1.396, 17.119], [6.436, 8.165, 23.567], [3.328, 3.011, 18.09], [4.688, 7.014, 23.137], [0.106, 8.193, 16.95], [6.436, 2.914, 23.577], [3.105, 1.523, 19.412], [1.184, 3.225, 21.752], [9.935, 5.72, 23.516], [8.194, 8.474, 21.755], [8.406, 0.312, 19.437], [9.933, 4.344, 22.046], [9.934, 2.912, 23.573], [5.015, 7.779, 19.256], [10.332, 6.983, 19.416], [8.43, 6.332, 19.625], [2.934, 4.345, 22.046], [8.132, 0.071, 17.516], [2.941, 8.164, 23.567], [9.371, 6.605, 16.357], [9.941, 0.472, 23.524], [8.626, 3.418, 18.49], [3.09, 4.517, 19.861], [2.935, 2.914, 23.572], [2.941, 9.597, 22.042], [8.193, 0.498, 21.568], [4.689, 5.749, 21.56], [9.658, 1.907, 19.514], [1.186, 1.761, 23.144], [2.942, 0.473, 23.509], [7.986, 10.381, 13.383], [2.798, 8.735, 17.132], [4.612, 1.312, 17.352], [3.439, 10.23, 18.186], [6.438, 4.346, 22.047], [8.184, 3.221, 21.753], [1.185, 7.011, 23.144], [7.567, 1.332, 15.358], [9.439, 2.806, 16.881], [8.185, 5.748, 21.564], [1.151, 5.278, 19.225], [10.253, 7.143, 14.574], [2.694, 9.457, 19.863], [1.183, 0.502, 21.564], [5.851, 9.208, 17.25], [6.444, 9.597, 22.042], [4.665, 5.832, 19.368], [2.657, 2.941, 16.24], [6.251, 6.492, 13.545], [0.962, 4.412, 13.219], [6.094, 9.41, 12.688], [6.453, 9.945, 19.8], [5.808, 8.066, 14.668], [10.291, 8.373, 12.294], [1.962, 7.155, 15.681], [9.744, 4.533, 19.919], [4.571, 4.598, 17.696], [5.884, 4.947, 16.302], [1.287, 4.064, 15.871], [4.044, 3.247, 13.743], [5.635, 1.131, 13.426], [2.372, 6.793, 18.858], [10.481, 3.571, 14.624], [7.689, 7.982, 18.86], [9.122, 9.937, 15.495]]}, "structure_after_r2SCAN": {"cell_angstrom": [10.5, 10.5, 29.0], "elements": "O O Si O O O O Si O O O Si O O O Si O Si Si O O O O O O O Si O Si Si O O O Si O O Si O Si O Si O O O O Si O O Si O Si O O O O Si O O Si O O Si Si O O Si Si O Si Si O O O O Hf O O O O O O O O O Hf Hf O Hf Hf O O Hf O Hf O O O Hf O Hf Hf O O O O O O Hf Hf O O O Hf Hf O O Hf O Hf O O Hf O O O Hf O O O O Hf Hf O Hf O O O Hf O O O O Hf Hf O Ga Ga Ca O O O Ca O O Ga Ga Ca O O O O Ca", "tags": "100010011000011001001011001001101010111110011001111100111000010011110011221211122212221211122112112121212221221112121211222212211112221121112121111111111111111111", "positions_angstrom": [[6.495, 9.167, 10.111], [10.329, 9.98, 5.645], [3.38, 1.358, 6.348], [6.757, 5.049, 8.542], [0.925, 9.282, 9.973], [6.169, 8.656, 5.845], [4.841, 9.188, 8.027], [6.434, 8.89, 18.732], [10.427, 5.734, 12.329], [3.032, 5.545, 5.42], [8.821, 7.913, 5.721], [7.364, 7.682, 6.388], [7.902, 3.769, 6.573], [7.996, 6.924, 10.197], [8.109, 8.285, 15.989], [0.332, 0.782, 6.463], [10.494, 8.426, 7.753], [4.026, 2.097, 9.398], [10.331, 9.633, 8.842], [9.469, 2.91, 8.569], [8.774, 4.478, 10.381], [4.723, 3.605, 9.169], [4.002, 4.041, 11.748], [5.076, 0.852, 9.794], [10.488, 4.592, 6.865], [1.016, 7.548, 5.454], [10.068, 3.649, 9.863], [3.54, 8.05, 6.082], [9.413, 3.357, 7.008], [6.494, 8.204, 16.093], [7.959, 2.92, 13.273], [0.295, 0.471, 8.067], [1.387, 0.257, 11.997], [10.304, 8.426, 6.123], [5.614, 5.255, 14.417], [1.853, 0.997, 6.028], [3.823, 7.573, 11.253], [8.081, 7.132, 12.954], [7.277, 1.488, 13.624], [6.232, 5.105, 10.956], [1.547, 1.861, 11.498], [9.912, 2.078, 6.141], [6.963, 6.157, 6.085], [3.922, 6.238, 10.292], [0.792, 4.626, 9.343], [3.625, 4.202, 6.186], [1.872, 6.428, 7.585], [5.028, 7.49, 12.338], [7.746, 8.339, 9.471], [4.032, 9.008, 10.471], [7.489, 5.374, 9.983], [0.169, 2.503, 10.841], [3.558, 1.579, 7.955], [3.666, 2.724, 5.496], [1.522, 3.444, 18.505], [5.081, 9.75, 9.511], [2.744, 1.928, 10.389], [4.324, 0.111, 5.881], [2.386, 6.914, 6.102], [5.187, 4.408, 6.553], [7.48, 7.823, 7.988], [9.727, 7.069, 12.966], [4.714, 9.126, 6.426], [2.556, 3.998, 7.409], [1.58, 0.373, 17.847], [1.142, 9.149, 11.565], [4.676, 4.727, 10.523], [1.822, 2.85, 12.754], [6.7, 4.818, 6.93], [1.29, 4.928, 7.821], [2.359, 8.05, 11.919], [8.872, 9.502, 9.499], [6.638, 5.96, 23.414], [1.388, 8.714, 21.653], [8.637, 3.602, 15.045], [1.38, 5.986, 21.462], [8.635, 5.634, 17.798], [10.347, 10.031, 19.736], [6.061, 6.866, 16.886], [4.892, 8.716, 21.641], [4.891, 0.741, 21.456], [6.639, 0.71, 23.409], [8.297, 5.52, 15.236], [3.136, 5.962, 23.407], [10.141, 9.834, 21.95], [8.387, 1.997, 23.046], [2.255, 5.271, 14.365], [8.387, 7.246, 23.043], [1.306, 8.686, 18.52], [7.349, 2.24, 18.844], [0.842, 5.649, 16.928], [4.888, 1.999, 23.04], [4.887, 3.465, 21.651], [1.28, 1.48, 19.454], [6.718, 5.3, 19.72], [10.138, 8.399, 23.478], [6.989, 3.593, 16.566], [6.756, 1.601, 17.034], [6.636, 8.401, 23.465], [3.513, 3.218, 17.975], [4.888, 7.251, 23.035], [0.27, 8.413, 16.789], [6.636, 3.151, 23.474], [3.284, 1.726, 19.295], [1.384, 3.462, 21.65], [10.135, 5.957, 23.414], [8.394, 8.711, 21.653], [8.599, 0.531, 19.332], [10.134, 4.581, 21.943], [10.135, 3.149, 23.471], [5.23, 7.976, 19.205], [10.51, 7.207, 19.26], [8.622, 6.56, 19.534], [3.135, 4.582, 21.943], [8.288, 0.264, 17.426], [3.142, 8.401, 23.464], [9.504, 6.807, 16.294], [10.142, 0.709, 23.422], [8.782, 3.63, 18.441], [3.286, 4.732, 19.756], [3.136, 3.15, 23.47], [3.141, 9.834, 21.939], [8.394, 0.735, 21.465], [4.889, 5.986, 21.458], [9.847, 2.127, 19.418], [1.386, 1.998, 23.042], [3.143, 0.71, 23.407], [7.975, 10.584, 13.233], [2.957, 8.936, 17.011], [4.775, 1.531, 17.239], [3.621, 10.43, 18.059], [6.638, 4.582, 21.945], [8.385, 3.458, 21.65], [1.385, 7.248, 23.042], [7.725, 1.503, 15.259], [9.521, 3.005, 16.814], [8.386, 5.985, 21.461], [1.345, 5.49, 19.107], [10.359, 7.213, 14.49], [2.871, 9.666, 19.735], [1.384, 0.739, 21.461], [5.995, 9.422, 17.183], [6.645, 9.834, 21.94], [4.866, 6.032, 19.252], [2.839, 3.183, 16.116], [6.334, 6.682, 13.484], [1.046, 4.542, 13.137], [6.04, 9.66, 12.655], [6.644, 10.163, 19.713], [5.912, 8.288, 14.602], [10.332, 8.473, 12.264], [2.069, 7.393, 15.502], [9.943, 4.768, 19.823], [4.776, 4.784, 17.602], [6.078, 5.168, 16.203], [1.429, 4.277, 15.791], [4.096, 3.42, 13.773], [5.675, 1.387, 13.458], [2.555, 7.003, 18.734], [10.58, 3.79, 14.595], [7.885, 8.21, 18.757], [9.215, 10.134, 15.395]]}, "run_times": ["melt and quench of 2 cells with the learned potential PET-MAD, 64 runs (162 atoms): 1,924 to 5,153 s each on 4 vCPUs (AMD EPYC, Intel Xeon).", "r²SCAN relaxation, 127 runs (162 atoms): 104 to 951 s each on 16 vCPUs (AMD EPYC, Intel Xeon).", "HSE06 single point, 4 runs (162 atoms): 453 to 1,264 s each on 16 vCPUs (AMD EPYC, Intel Xeon)."]}